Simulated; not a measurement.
{"material": "IrGe on α-Ga₂O₃(11-20)", "family": "contacts to zinc oxide and gallium oxide", "design": {"semiconductor": "alpha-Ga2O3", "face": "(11-20)", "contact": "IrGe"}, "name": "IrGe on α-Ga₂O₃(11-20)", "semiconductor": "alpha-Ga2O3", "semiconductor_face": "(11-20)", "contact": "IrGe", "contact_structure": "MnP type", "contact_space_group": "Pnma", "spin": "none, so any magnetic order is left out", "terminating_element": null, "segregated_element": null, "method": "Periodic cells of alternating semiconductor and contact, each with two interfaces and its own orientation of the contact, which takes the strain. The learned potential PET-MAD chose each cell's endings and arrangement. Our DFT code then relaxed all but the semiconductor's middle in r²SCAN (PAW, 480 eV). A barrier joins r²SCAN's Fermi level to the bulk's HSE06 band edges through the electrostatic potential in that middle, with spin–orbit coupling in the valence edge. It and the interface energy are means of the cell's two interfaces. The interface energy is against the bulk semiconductor and the strained contact, whose strain energy is the learned potential's, at the chemical potentials given, which are in the middle of any range that is left free, and against the pure element for any added atoms. That with no reservoir has each cell at the potentials that favour it least, of those that the two crystals allow. A relaxation has settled once its forces are under 0.12 eV/Å and the next step promises under 0.03 eV, or once they are under 0.35 eV/Å and two steps have gained under 0.03 eV.", "check_against_measurements": {"summary": "This method failed its comparison with measurements on such contacts. Against published electron barriers of 28 contacts on ZnO and β-Ga₂O₃, it was 0.57 eV off (root mean square), and 0.28 eV too low on average. The difference between two contacts was 0.75 eV off, which is worse than the 0.25 eV of predicting none, as it makes barriers vary with the metal far more than measured ones do. Compounds and interface energies are unchecked. That comparison came before the search was made to favour stoichiometric faces, and a rerun of most of its cases was still worse than predicting none. The calculated gaps of ZnO and β-Ga₂O₃ are only 2.50 and 4.19 eV, against a measured 3.35 (as quoted in Allen's thesis, University of Canterbury, 2008) and 4.88 (as quoted by Mock et al., Physical Review B 96, 245205, 2017), so hole barriers are probably too low. So these values are this method's, and aren't known to be a real contact's.", "properties": {}}, "notes": ["with one cell, the barrier is that of the arrangement found, and another search could give a different one", "every interface is clean and at 0 K; the search lets the outer 3 to 4 Å of each crystal mix, which for a reactive metal can take up most or all of the contact, as that may be only 11 Å thick", "the search is short and can miss the lowest arrangement, and the barriers have no image lowering or band bending", "the k-mesh is shifted to leave out the zone's centre, so states at a band's very edge aren't sampled; a negative barrier means that the Fermi level lies in the band, and its size is rough", "VASP supplied the band edges' small steps from the k-mesh to the true extrema, and the spin–orbit shift", "in choosing the cells, any more or less O than a stoichiometric face has was priced at whichever end of the semiconductor's range of chemical potentials favours it least"], "electron_barrier_eV": 1.59, "hole_barrier_eV": 3.04, "hse06_band_gap_eV": 4.62, "interface_energy_J_per_m2": 0.69, "interface_energy_with_no_reservoir_J_per_m2": 1.9, "values_are": "means over the cells", "cells_without_a_result": 0, "barrier_standard_error_eV": 0.27, "barrier_standard_error_is": "from the 0.27 eV by which such a contact's cells usually scatter", "chemical_potentials_against_the_elements_eV": {"Ga": -2.59, "O": -1.72, "Ir": -0.33, "Ge": -0.33}, "cells": [{"contact_face": "(001)", "contact_strains_percent": [4.2, -6.8], "area_angstrom2": 38.7, "formula": "Ga30Ge22Ir20O48", "electron_barrier_eV": 1.59, "hole_barrier_eV": 3.04, "interface_energy_J_per_m2": 0.69, "rough_electron_barriers_at_the_semiconductors_upper_and_lower_faces_from_the_field_in_its_middle_eV": [1.84, 1.33], "k_mesh": [6, 4, 1], "largest_force_eV_per_angstrom": 0.203, "relaxation_settled": true, "thickest_mixed_layer_angstrom": 0.0, "contact_atoms": 42, "contact_atoms_over_3.6_angstrom_from_the_semiconductors": 27, "structure_from_the_learned_potential": {"lattice_angstrom": [[5.325, 0.0, 0.0], [0.659, 7.264, 0.0], [2.165, 1.374, 36.907]], "species": ["Ge", "Ge", "Ir", "Ir", "Ir", "Ir", "Ge", "Ge", "Ge", "Ge", "O", "O", "O", "O", "O", "O", "Ga", "Ga", "Ga", "Ga", "O", "O", "O", "O", "O", "O", "Ga", "Ga", "Ga", "Ga", "O", "O", "O", "O", "O", "O", "Ga", "Ga", "Ga", "Ga", "O", "O", "O", "O", "O", "O", "Ga", "Ga", "Ga", "Ga", "O", "O", "O", "O", "O", "O", "Ga", "Ga", "Ga", "Ga", "O", "O", "O", "O", "O", "O", "Ga", "Ga", "Ga", "Ga", "O", "O", "O", "O", "O", "O", "Ga", "Ga", "Ga", "Ga", "O", "O", "O", "O", "O", "O", "Ga", "Ga", "Ge", "Ge", "Ir", "Ir", "Ir", "Ir", "Ge", "Ge", "Ge", "Ge", "Ir", "Ir", "Ir", "Ir", "Ge", "Ge", "Ge", "Ge", "Ir", "Ir", "Ir", "Ir", "Ge", "Ge", "Ge", "Ge", "Ir", "Ir", "Ir", "Ir", "Ge", "Ge"], "cartesian_positions_angstrom": [[3.758, 0.936, -14.616], [4.113, 4.604, -14.534], [2.723, 6.43, -13.724], [5.027, 2.671, -13.416], [5.399, 6.502, -13.06], [2.334, 2.279, -12.978], [1.405, 4.482, -12.863], [0.916, 0.711, -11.749], [4.093, 6.147, -11.094], [3.779, 2.716, -11.102], [2.467, 6.814, -10.512], [3.873, 4.426, -10.43], [5.33, 1.788, -10.405], [2.911, 1.984, -9.666], [4.998, 6.593, -9.529], [1.122, 4.382, -9.443], [1.711, 6.133, -8.828], [1.395, 2.652, -8.754], [4.319, 1.064, -8.684], [4.692, 4.662, -8.632], [0.882, 0.701, -8.083], [4.81, 2.883, -7.947], [3.159, 5.435, -7.779], [5.807, 5.5, -7.194], [2.117, 2.916, -6.992], [3.51, 0.711, -7.001], [1.605, 1.048, -6.279], [1.952, 4.694, -6.238], [4.33, 6.23, -6.208], [3.997, 2.579, -6.203], [3.859, 4.355, -5.486], [2.44, 6.558, -5.496], [5.486, 1.805, -5.273], [2.825, 1.813, -4.727], [1.196, 4.345, -4.507], [5.108, 6.553, -4.492], [1.357, 2.582, -3.738], [4.298, 1.05, -3.738], [4.627, 4.682, -3.738], [1.687, 6.214, -3.738], [0.873, 0.713, -2.982], [4.781, 2.919, -2.982], [3.157, 5.448, -2.76], [5.819, 5.448, -2.225], [3.536, 0.713, -2.003], [2.119, 2.919, -2.003], [4.349, 6.214, -1.246], [1.965, 4.682, -1.246], [1.635, 1.05, -1.246], [4.019, 2.582, -1.246], [3.865, 4.345, -0.489], [2.449, 6.551, -0.489], [5.49, 1.816, -0.267], [2.827, 1.816, 0.267], [1.203, 4.345, 0.489], [5.111, 6.551, 0.489], [1.357, 2.582, 1.246], [4.298, 1.05, 1.246], [4.627, 4.682, 1.246], [1.687, 6.214, 1.246], [0.873, 0.713, 2.003], [4.781, 2.919, 2.003], [3.157, 5.448, 2.225], [0.494, 5.448, 2.76], [3.536, 0.713, 2.982], [2.119, 2.919, 2.982], [4.349, 6.214, 3.738], [1.965, 4.682, 3.738], [1.635, 1.05, 3.738], [4.019, 2.582, 3.738], [3.863, 4.369, 4.523], [2.439, 6.547, 4.471], [5.494, 1.822, 4.745], [2.84, 1.816, 5.287], [1.21, 4.319, 5.49], [5.114, 6.567, 5.465], [4.369, 1.062, 6.211], [1.631, 6.111, 6.166], [1.344, 2.562, 6.274], [4.568, 4.825, 6.304], [4.674, 3.038, 6.937], [0.976, 0.653, 6.942], [3.122, 5.632, 7.222], [5.801, 5.508, 7.748], [3.745, 0.938, 8.022], [1.858, 2.873, 8.113], [2.882, 7.176, 8.254], [3.694, 2.884, 8.508], [0.518, 5.658, 9.515], [1.023, 2.338, 9.701], [1.675, 0.111, 10.578], [4.577, 3.737, 10.609], [4.406, 0.642, 10.226], [1.91, 4.264, 11.042], [3.822, 5.834, 11.685], [3.027, 2.076, 11.609], [5.246, 0.477, 12.51], [5.694, 4.174, 12.927], [2.129, 6.081, 13.544], [1.608, 2.134, 13.543], [4.783, 6.1, 14.046], [4.289, 2.272, 13.948], [2.877, 4.112, 14.779], [2.577, 0.505, 15.026], [1.113, 6.024, 15.909], [0.501, 2.306, 15.878], [4.504, 4.271, 16.674], [4.2, 0.415, 16.854], [1.833, 4.056, 17.137], [1.54, 0.633, 17.321], [3.537, 5.944, 18.132], [3.414, 2.395, 18.05], [5.612, 4.148, 19.035], [5.178, 0.462, 19.163], [2.018, 6.011, 20.05], [1.727, 2.298, 19.894], [4.669, 5.833, 20.482], [4.395, 2.401, 20.398], [2.928, 4.102, 21.312], [2.648, 0.545, 21.322]]}, "structure_relaxed_in_r2scan": {"lattice_angstrom": [[5.325, 0.0, 0.0], [0.659, 7.264, 0.0], [2.187, 1.523, 36.786]], "species": ["Ge", "Ge", "Ir", "Ir", "Ir", "Ir", "Ge", "Ge", "Ge", "Ge", "O", "O", "O", "O", "O", "O", "Ga", "Ga", "Ga", "Ga", "O", "O", "O", "O", "O", "O", "Ga", "Ga", "Ga", "Ga", "O", "O", "O", "O", "O", "O", "Ga", "Ga", "Ga", "Ga", "O", "O", "O", "O", "O", "O", "Ga", "Ga", "Ga", "Ga", "O", "O", "O", "O", "O", "O", "Ga", "Ga", "Ga", "Ga", "O", "O", "O", "O", "O", "O", "Ga", "Ga", "Ga", "Ga", "O", "O", "O", "O", "O", "O", "Ga", "Ga", "Ga", "Ga", "O", "O", "O", "O", "O", "O", "Ga", "Ga", "Ge", "Ge", "Ir", "Ir", "Ir", "Ir", "Ge", "Ge", "Ge", "Ge", "Ir", "Ir", "Ir", "Ir", "Ge", "Ge", "Ge", "Ge", "Ir", "Ir", "Ir", "Ir", "Ge", "Ge", "Ge", "Ge", "Ir", "Ir", "Ir", "Ir", "Ge", "Ge"], "cartesian_positions_angstrom": [[3.66, 0.843, -14.525], [3.741, 4.414, -14.412], [2.735, 6.406, -13.548], [5.029, 2.619, -13.444], [5.449, 6.53, -12.95], [2.314, 2.342, -12.994], [1.281, 4.469, -12.608], [0.937, 0.762, -11.712], [4.066, 6.165, -11.071], [3.833, 2.729, -11.143], [2.479, 6.856, -10.431], [3.894, 4.429, -10.422], [5.37, 1.806, -10.356], [2.951, 2.012, -9.674], [4.997, 6.587, -9.494], [1.131, 4.384, -9.437], [1.703, 6.141, -8.809], [1.413, 2.644, -8.775], [4.321, 1.076, -8.685], [4.695, 4.66, -8.629], [0.882, 0.708, -8.057], [4.821, 2.894, -7.926], [3.156, 5.433, -7.758], [5.809, 5.498, -7.18], [2.121, 2.917, -6.991], [3.516, 0.715, -6.991], [1.607, 1.055, -6.28], [1.955, 4.691, -6.24], [4.327, 6.231, -6.21], [4.0, 2.581, -6.206], [3.856, 4.354, -5.472], [2.441, 6.563, -5.485], [5.488, 1.809, -5.26], [2.827, 1.817, -4.718], [1.199, 4.347, -4.501], [5.106, 6.553, -4.488], [1.357, 2.582, -3.738], [4.298, 1.05, -3.738], [4.627, 4.682, -3.738], [1.687, 6.214, -3.738], [0.873, 0.713, -2.982], [4.781, 2.919, -2.982], [3.157, 5.448, -2.76], [5.819, 5.448, -2.225], [3.536, 0.713, -2.003], [2.119, 2.919, -2.003], [4.349, 6.214, -1.246], [1.965, 4.682, -1.246], [1.635, 1.05, -1.246], [4.019, 2.582, -1.246], [3.865, 4.345, -0.489], [2.449, 6.551, -0.489], [5.49, 1.816, -0.267], [2.827, 1.816, 0.267], [1.203, 4.345, 0.489], [5.111, 6.551, 0.489], [1.357, 2.582, 1.246], [4.298, 1.05, 1.246], [4.627, 4.682, 1.246], [1.687, 6.214, 1.246], [0.873, 0.713, 2.003], [4.781, 2.919, 2.003], [3.157, 5.448, 2.225], [0.494, 5.448, 2.76], [3.536, 0.713, 2.982], [2.119, 2.919, 2.982], [4.349, 6.214, 3.738], [1.965, 4.682, 3.738], [1.635, 1.05, 3.738], [4.019, 2.582, 3.738], [3.863, 4.374, 4.51], [2.432, 6.548, 4.458], [5.49, 1.824, 4.729], [2.831, 1.827, 5.264], [1.211, 4.33, 5.479], [5.1, 6.571, 5.454], [4.355, 1.068, 6.208], [1.61, 6.123, 6.163], [1.335, 2.575, 6.267], [4.538, 4.836, 6.314], [4.682, 3.05, 6.921], [0.969, 0.664, 6.92], [3.091, 5.643, 7.221], [5.744, 5.535, 7.741], [3.74, 0.947, 7.989], [1.871, 2.872, 8.097], [2.879, 7.2, 8.256], [3.722, 2.836, 8.512], [0.436, 5.632, 9.508], [1.026, 2.29, 9.687], [1.56, 0.059, 10.558], [4.616, 3.679, 10.632], [4.309, 0.518, 10.512], [2.061, 4.291, 10.747], [3.84, 5.838, 11.628], [2.828, 2.08, 11.71], [5.212, 0.358, 12.734], [6.187, 4.04, 12.781], [2.111, 6.037, 13.635], [1.702, 1.978, 13.906], [4.684, 5.613, 13.965], [4.428, 2.487, 13.654], [2.899, 4.002, 14.915], [3.261, 0.462, 14.9], [1.065, 5.96, 15.874], [0.084, 2.244, 15.908], [4.631, 4.359, 16.81], [4.208, 0.232, 17.154], [1.905, 3.976, 17.181], [1.602, 0.673, 16.889], [3.173, 5.919, 18.115], [3.4, 2.338, 18.07], [5.543, 4.079, 19.107], [5.856, 0.494, 19.11], [2.019, 5.723, 20.304], [1.737, 2.487, 20.109], [4.761, 6.136, 20.147], [4.328, 2.031, 20.332], [3.518, 4.123, 21.334], [2.589, 0.465, 21.328]]}}], "notes_on_the_results": {"notes": ["the search could add or remove atoms at the chemical potentials given, as if from a reservoir, and the interface energy includes what that gained; had the two crystals been their only source, with pure elements left over, the same cells would give 1.90 J/m², or less if those elements reacted in turn"]}, "run_times": ["structure search with the learned potential PET-MAD (120 atoms): 1,187 s on 16 vCPUs (AMD EPYC).", "r²SCAN relaxation in our DFT code (120 atoms): 577 s on 16 vCPUs (Intel Xeon).", "r²SCAN single point in our DFT code (120 atoms): 713 s on 16 vCPUs (Intel Xeon)."]}